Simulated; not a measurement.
{"formula": "BaNi2S4", "space_group": "P2_1/m", "property": "surface energy and band edges", "of": {"face": "(0 0 1)", "terminations": ["S, with 2 S at 0.51 Å beneath it as cut", "BaS, with BaS at 0.14 Å beneath it as cut"]}, "method": {"name": "r²SCAN on a slab, with HSE06 for the band edges that are marked so", "program": "dft", "known_error": "In our tests on ten faces, ionisation energies were on average 0.4 eV off in HSE06 and 0.8 in r²SCAN, and up to 1.1 and 1.7 too low (MgO), and seven faces' affinities 0.3 and 0.4 eV off on average, and up to 0.9 and 1.2; the surface energy is untested."}, "notes": ["The band edges are the crystal's own, and leave out the face's states in the gap, which either side may hold.", "The cut breaks 11.8 Ba–S (3.17 to 3.38 Å) and 2.4 S–S (2.11 Å) bonds per nm², for the two new faces together.", "The slab's two sides differ, so its energy and stress are their means, and any pair of numbers is in the order of the terminations.", "The slab is bare and stoichiometric. A learned potential (PET-OMat) chose its cut and starting positions, from which r²SCAN relaxed it, with its middle held. A reconstruction may have been missed."], "values": {"mean_surface_energy_J_per_m2": 0.54, "ionisation_energy_eV": [6.11, 4.3], "electron_affinity_eV": [5.33, 3.52], "ionisation_energy_hse06_eV": [6.95, 5.11], "electron_affinity_hse06_eV": [4.97, 3.13], "empty_surface_states_below_conduction_bottom_eV": 0.33, "mean_tensile_surface_stress_averaged_over_directions_N_per_m": 1.3, "outer_atoms_move_out_from_slab_middle_A": [{"S": -0.28}, {"Ba": -0.08, "S": 0.32}]}, "structure": {"cell": {"a": 6.495, "b": 6.515, "c": 7.145, "beta": 109.43}, "sites": [["Ba", "2e", 0.2825, 0.25, 0.4927], ["Ni", "2a", 0, 0, 0], ["Ni", "2e", 0.5125, 0.25, 0.0079], ["S", "2e", 0.0254, 0.25, 0.8004], ["S", "2e", 0.7909, 0.25, 0.5134], ["S", "4f", 0.3595, 0.0034, 0.1237]], "relaxed_in": "r²SCAN", "starting_structure": "a guess, made by putting other elements into another crystal's structure, and relaxing or resizing it with learned potentials", "slab": {"atoms": 42, "thickness_A": 20.2, "surface_cell": {"a": 6.49, "b": 6.51, "gamma": 90.0}}}, "ground_state": {"method": "r²SCAN", "program": "dft", "energy_above_hull_meV_per_atom": 33, "magnetic_order": "none"}, "notes_on_the_results": {"notes": ["Another cut of this face gives 0.55 J/m², as the mean of its two sides.", "Another cut of this face gives 0.64 J/m².", "The remaining notes are on the crystal's structure and ground state.", "At its size, the gap in r²SCAN is typically 20 to 40% too narrow, by our tests, and can be under half the real one."]}, "run_times": {"this_property": ["The learned potential PET-OMat, first guess at the structure, which DFT may not use (14 atoms): 8 s on 4 vCPUs (Intel Xeon).", "The learned potential PET-OMat, screening and relaxations of candidate slabs, 3 runs (at most 128 atoms): from 81 s (1 face) to 12 min (16 faces) on 16 vCPUs, summing to 15 min.", "r²SCAN single point, 31 runs: from 14 s (56 atoms, 6 k-points, cell with vacuum) to 5.5 min (84 atoms, 45 k-points, cell with vacuum) on 16 vCPUs, summing to 44 min.", "r²SCAN single point, 4 runs: from 36 s (14 atoms, 5×5×5 k-mesh) to 1.8 min (14 atoms, 120 k-points) on 4 vCPUs (Intel Xeon), summing to 3.8 min.", "r²SCAN relaxation in a fixed cell, 10 runs (cell with vacuum): from 29 s (42 atoms, 16 k-points, 5 steps) to 4.5 min (56 atoms, 8 k-points, 18 steps) on 16 vCPUs, summing to 19 min.", "r²SCAN single point with band energies, 5 runs (cell with vacuum): from 29 s (42 atoms, 25 k-points, bands at 16 k-points) to 5.5 min (84 atoms, 15 k-points, bands at 14 k-points) on 16 vCPUs, summing to 14 min.", "r²SCAN single point with band energies, 2 runs (14 atoms, bands at 1 k-point): 23 s (48 k-points) and 28 s (80 k-points) on 4 vCPUs (Intel Xeon).", "HSE06 single point with band energies (14 atoms, 48 k-points, bands at 4 k-points): 26 s on 16 vCPUs (Intel Xeon).", "HSE06 single point, 5 runs (cell with vacuum): from 37 s (28 atoms, 9 k-points) to 7.2 min (56 atoms, 6 k-points) on 16 vCPUs, summing to 14 min.", "Together these used 29 vCPU-hours.", "These runs were for 8 cuts of its faces together."]}}